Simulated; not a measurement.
{"formula": "PtSn", "space_group": "P6_3/mmc", "property": "relaxed structure and ground state", "method": {"name": "r²SCAN+D4", "program": "dft", "in_general": "The crystal is relaxed with density functional theory in a plane-wave PAW code, using r²SCAN+D4, with spin. That is r²SCAN, a meta-GGA functional, with the D4 correction for dispersion forces. DFT starts from a learned potential's guess (PET-MAD or PET-OMat) where that lies near the starting structure, and from the starting structure too where the guess goes far. A few collinear magnetic orders are tried wherever a moment survives, and the relaxation keeps the starting symmetry unless such an order lowers it. All this is at 0 K, for perfectly ordered crystals, without zero-point energy, spin–orbit coupling or a Hubbard U. D4 adds an attraction between pairs of atoms, whose strength goes by their elements, their numbers of neighbours and their estimated charges, and a term for triples. For many elements the pairs' strength can change abruptly with the number of neighbours, which put steps of up to 40 meV per atom in the energies of their measured crystals as we scaled the cells. Such steps turned up with Be, Na, Mg, K, Ca, Cr, Mn, Fe, Co, Ni, Rb, Sr, Tc, Ru, Pd, In, Sn, Cs, Ba, Eu, Re, Os, Tl and Pb, though seldom with some of them. Smaller ones, of up to about 7 meV per atom, also turned up with some of the other elements, most often Mo and W.", "caveats": ["Grey tin, the reference for Sn, really lies about 0.02 eV per atom below white tin, the metal (Mehl et al., arXiv:2010.07168), and r²SCAN makes that 0.13. So a metal's formation energy can be about 0.1 eV too high for each Sn atom, as our fit to measured intermetallics also finds, with a wide scatter. That changes its energy above competing phases only as far as elemental Sn is one of those competing phases."]}, "notes": ["Grey tin, the reference for Sn, really lies about 0.02 eV per atom below white tin, the metal (Mehl et al., arXiv:2010.07168), and r²SCAN makes that 0.13. So a metal's formation energy can be about 0.1 eV too high for each Sn atom, as our fit to measured intermetallics also finds, with a wide scatter. That changes its energy above competing phases only as far as elemental Sn is one of those competing phases.", "The dispersion term of r²SCAN+D4 can change abruptly with an atom's number of neighbours. As we scaled measured crystals' cells, this put steps of up to 7 meV per atom in the energies of some with Sn. We didn't check this crystal or its elements' references for such a step. One could make its cell and energy wrong."], "structure": {"cell": {"a": 4.124, "c": 5.463}, "sites": [["Pt", "2a", 0, 0, 0], ["Sn", "2c", "1/3", "2/3", 0.25]], "relaxed_in": "r²SCAN+D4", "starting_structure": "a measured one from the Crystallography Open Database", "before_relaxation": {"space_group": "P6_3/mmc", "cell": {"a": 4.108, "c": 5.45}, "sites": [["Pt", "2a", 0, 0, 0], ["Sn", "2c", "1/3", "2/3", 0.25]]}}, "values": {"volume_Å3_per_atom": 20.11, "density_g_per_cm3": 12.95, "formation_energy_eV_per_atom": -0.615, "band_gap_eV": 0.0, "magnetic_order": "none"}, "measured": ["Measured at an unlisted temperature: a = 4.108 Å and c = 5.450 Å (Durussel et al., Journal of Alloys and Compounds 215, 175, 1994; COD 1539840). The relaxed volume is 1.0% larger."], "notes_on_the_results": {"notes": ["Relaxed PtSn: space group P6_3/mmc, 4 atoms in the primitive cell, 20.11 Å³ per atom, 12.95 g/cm³", "Neighbours: Pt has 2 Pt at 2.73 Å and 6 Sn at 2.74 Å. Sn has 6 Pt at 2.74 Å. The shortest Sn–Sn distance is 3.62 Å.", "Formation energy: −0.615 eV per atom, from fcc Pt (space group Fm-3m) and grey Sn (space group Fd-3m).", "Magnetism: no moments. No lower state came from starting with parallel spins.", "Band gap (r²SCAN+D4): none, so it is a metal. The density of states at the Fermi level, averaged over about 0.1 eV, is 0.34 per eV per atom."]}, "run_times": {"this_calculation": ["r²SCAN+D4 single point, 4 runs (4 atoms): from 3 s (567 k-points, light settings) to 4 s (567 k-points, spin-polarised, light settings) on 4 vCPUs (AMD EPYC), summing to 15 s.", "r²SCAN+D4 relaxation (4 atoms, 567 k-points, 5 steps): 7 s on 4 vCPUs (AMD EPYC).", "r²SCAN+D4 relaxation (4 atoms, 3,072 k-points, 4 steps): 4 s on 16 vCPUs (AMD EPYC).", "r²SCAN+D4 single point with band energies (4 atoms, 700 k-points, bands at 218 k-points): 7 s on 4 vCPUs (AMD EPYC).", "Together these used 3.0 vCPU-minutes."]}}